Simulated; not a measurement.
{"formula": "SrMg2I6", "space_group": "C2/m", "property": "spin–orbit splittings at the band edges", "method": {"name": "r²SCAN with spin–orbit coupling", "program": "dft", "known_error": "In our tests on 11 semiconductors with no atom heavier than tellurium, r²SCAN's split-off energies were typically 5% under the measured ones (in Carrier and Wei, arXiv:cond-mat/0403409), while its gaps are usually too narrow, and its spin splittings have had only one test against measurement (Sakano et al., arXiv:1205.3005)."}, "notes": ["The bands, and so the gap, were made self-consistent with spin–orbit coupling, with no atom moved.", "The crystal has an inversion, which with time reversal keeps every level twofold, so no band's spins are split.", "The remaining notes are on the crystal's structure and ground state.", "The gap of a halide in r²SCAN+rVV10 is typically 25 to 35% too narrow, by our tests.", "With spin–orbit coupling a gap in r²SCAN+rVV10 is usually too narrow, so it needn't be nearer the real one than the gap without."], "values": {"r²SCAN_gap_without_the_coupling_eV": 3.95, "r²SCAN_gap_with_the_coupling_eV": 3.64, "valence_top_at": "Γ", "conduction_bottom_at": "Γ", "valence_spin_splitting_meV": 0, "valence_spin_splitting_coefficient_α_eV_Å": 0, "conduction_spin_splitting_meV": 0, "conduction_spin_splitting_coefficient_α_eV_Å": 0}, "structure": {"cell": {"a": 18.396, "b": 4.317, "c": 8.849, "beta": 101.6}, "sites": [["Sr", "2a", 0, 0, 0], ["Mg", "4i", 0.3294, 0, 0.6575], ["I", "4i", 0.1794, 0, 0.1167], ["I", "4i", 0.168, 0, 0.5711], ["I", "4i", 0.4924, 0, 0.7264]], "relaxed_in": "r²SCAN+rVV10", "starting_structure": "a calculated one from the Alexandria database"}, "ground_state": {"method": "r²SCAN+rVV10", "program": "dft", "energy_above_hull_meV_per_atom": 31, "magnetic_order": "none"}, "notes_on_the_results": {"notes": ["Without the coupling, the valence edge at Γ has three levels within 187 meV. With it, the second pair of levels there lies 111 meV lower than the first, and the third 651 meV lower. The closest fit to one threefold level has a split-off energy of 580 meV. That doesn't count as a value, since without the coupling another level lies 456 meV lower, and the coupling here may be strong enough to mingle the two.", "Without the coupling, the conduction edge isn't a threefold level that lies clear of the other bands, so it gets no split-off energy."]}, "run_times": {"this_property": ["r²SCAN single point, 2 runs (9 atoms): 13 s (36 k-points) and 29 s (120 k-points) on 4 vCPUs (Intel Xeon).", "r²SCAN single point with band energies (9 atoms, 36 k-points, bands at 64 k-points): 14 s on 16 vCPUs (Intel Xeon).", "r²SCAN single point with band energies (9 atoms, 36 k-points, bands at 5 k-points): 13 s on 4 vCPUs (Intel Xeon).", "r²SCAN+SOC single point with band energies (9 atoms, 36 k-points, with a search for the band edges over many further k-points): 21 s on 16 vCPUs (Intel Xeon).", "Together these used 13 vCPU-minutes."]}}